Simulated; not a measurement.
{"formula": "Sc2AuSi3", "space_group": "Fmmm", "property": "electric field gradients and quadrupole couplings", "method": {"name": "r²SCAN", "program": "dft", "known_error": "These runs use's own PAW data, which differ from the ground state's."}, "notes": ["The gradients are for atoms at rest. Vzz is the tensor's principal value of largest size. A coupling is the size of eQVzz/h, for the isotope's tabulated quadrupole moment Q (Stone, IAEA, INDC(NDS)-0833, 2021). A site's number counts its element's sites in the structure's order.", "Spin–orbit coupling is left out, which can move the gradients at and beside Au. In our tests it moved some heavy elements' by next to nothing, and Bi's in Bi₂Se₃ by over half."], "caution": "Some of these results are doubtful; see the notes after them.", "structure": {"cell": {"a": 7.619, "b": 8.007, "c": 13.919}, "sites": [["Sc", "8f", 0.25, 0.25, 0.25], ["Sc", "8g", 0.2412, 0, 0], ["Au", "8i", 0, 0, 0.3329], ["Si", "8i", 0, 0, 0.1635], ["Si", "16m", 0, 0.2467, 0.0819]], "relaxed_in": "r²SCAN", "starting_structure": "a calculated one from the Alexandria database"}, "values": {"sites": {"Sc1": {"Vzz_1e21_V_per_m2": 1.12, "asymmetry": 0.29, "isotope": "45Sc", "quadrupole_coupling_size_MHz": 5.94, "highest_NQR_line_MHz": 1.26}, "Sc2": {"Vzz_1e21_V_per_m2": 0.93, "asymmetry": 0.91, "isotope": "45Sc", "quadrupole_coupling_size_MHz": 4.95, "highest_NQR_line_MHz": 0.965}, "Au": {"Vzz_1e21_V_per_m2": 6.38, "asymmetry": 0.23, "Vzz_axis": "along a", "isotope": "197Au", "quadrupole_coupling_size_MHz": 84.4, "highest_NQR_line_MHz": 42.6}, "Si1": {"Vzz_1e21_V_per_m2": 0.91, "asymmetry": 0.42}, "Si2": {"Vzz_1e21_V_per_m2": 1.01, "asymmetry": 0.63}}}, "ground_state": {"method": "r²SCAN", "program": "dft", "energy_above_hull_meV_per_atom": 39, "magnetic_order": "none"}, "notes_on_the_results": {"notes": ["At Au, a coarser mesh of k-points changes the gradient by 6%.", "By Löwdin's projections in the DFT code, Au's d orbitals hold 9.52 electrons, and dxy + dx²−y² − (dxz + dyz)/2 − dz² is −0.12, with z along the axis of Vzz. These counts move charge from anions to cations, so they compare only between sites with like neighbours, and to about 0.03 electron. A positive imbalance makes Vzz more positive, but uneven p orbitals, which aren't counted, often outweigh it.", "The gradient at Au is less sure than the known error says. Those of linear gold(I) were 11 to 38% too small, and those of square-planar gold(III) up to 1.9 mm/s off, most of all where the measured one is near zero.", "At Sc1, Sc2, Si1 and Si2, a coarser mesh of k-points may change the gradient by up to a quarter, or by 0.04 × 10²¹ V/m² where it is small.", "Where the asymmetry is near 1, Vzz's sign and axis say little."]}, "run_times": {"this_property": ["r²SCAN single point with electric field gradients (12 atoms, 972 k-points): 76 s on 4 vCPUs (Intel Xeon).", "r²SCAN single point with electric field gradients on a coarser k-mesh as a check (12 atoms, 432 k-points): 20 s on 4 vCPUs (Intel Xeon).", "r²SCAN single point (12 atoms, 432 k-points): 13 s on 16 vCPUs (AMD EPYC).", "Together these used 9.9 vCPU-minutes."]}}